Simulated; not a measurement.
{"formula": "CuFeO2", "space_group": "R-3m", "property": "a first look at the phonon spectrum and its stability", "method": {"name": "harmonic phonons in a learned potential, starting from the crystal as relaxed in r²SCAN+U (U = 2.5 eV on Fe)", "program": "the learned potential PET-OMat", "settings": {"potential": "PET-OMat"}, "run_in": "PET-OMat", "by_quantity": ["standard entropy: PET-OMat, harmonic, on a structure that the potential relaxed and DFT didn't, at 298 K", "heat capacity: PET-OMat, harmonic, at constant volume, on a structure that the potential relaxed and DFT didn't, at 298 K", "highest phonon at Γ without LO–TO splitting: PET-OMat, harmonic, on a structure that the potential relaxed and DFT didn't"], "in_general": "The potential, and not DFT, relaxes the crystal. Force constants come from moving each atom in a supercell. A potential has no electric fields or spins, so the LO–TO splitting is missing. In PET-MAD, 14 of 217 non-magnetic crystals known at room temperature have imaginary modes, and nine in ten of the stable ones' entropies lie within 8% of measured ones (CRC Handbook; Robie and Hemingway, 1995). The potential gives the forces, and no DFT is run. Our own scripts relax the crystal, and find the force constants and frequencies at the calculated wavevectors. phonopy interpolates, and the scripts sum over its modes."}, "notes": ["Dispersion: every mode's frequency in cm⁻¹ along three lines from Γ, in the reciprocal axes of the conventional cell, up to the wave that doubles the primitive cell. A point with * is interpolated."], "values": {"has_no_imaginary_phonon_by_a_learned_potential": true, "lowest_optical_phonon_at_Γ_(negative_if_imaginary)_by_a_learned_potential_in_cm⁻¹": 120, "highest_phonon_at_Γ_without_the_LO_shift_by_a_learned_potential_in_cm⁻¹": 648, "lowest_phonon_among_the_waves_that_double_the_cell_(negative_if_imaginary)_by_a_learned_potential_in_cm⁻¹": 20, "most_imaginary_phonon_(negative_or_0_if_there_is_none)_by_a_learned_potential_in_cm⁻¹": 0, "top_of_the_phonon_spectrum_by_a_learned_potential_in_cm⁻¹": 697, "mean_phonon_frequency_by_a_learned_potential_in_cm⁻¹": 315, "ratio_of_the_lowest_phonon_gap's_upper_edge_to_its_lower_(1_if_there_is_no_gap)_by_a_learned_potential": 1.14, "zero-point_energy_by_a_learned_potential_in_meV_per_atom": 58.5, "vibrational_entropy_at_298_K_by_a_learned_potential_in_J/(K·mol_of_atoms)": 23.2, "harmonic_heat_capacity_at_298_K_by_a_learned_potential_in_J/(K·mol_of_atoms)": 20.0}, "structure": {"cell": {"a": 3.039, "c": 17.134}, "sites": [["Cu", "3a", 0, 0, 0], ["Fe", "3b", 0, 0, 0.5], ["O", "6c", 0, 0, 0.1066]], "relaxed_in": "r²SCAN+U (U = 2.5 eV on Fe)", "starting_structure": "a measured one from the Crystallography Open Database"}, "notes_on_the_results": {"notes": ["Harmonic phonons in the learned potential PET-OMat, which learned PBE, from moving each atom in a supercell at least 12 Å across. The potential itself relaxed the crystal, to 11.76 Å³ per atom, and every value here is for that structure, which DFT didn't relax. The potential has no electric fields, so a polar insulator's LO–TO splitting is missing, and the top of its spectrum may be too low. PET-OMat learned the oxides and fluorides of Fe with a Hubbard U. PET-OMat takes no spins as input, and learned mostly from parallel ones.", "Stability: no mode is imaginary at the wavevectors that were calculated, and the interpolation finds none between them, though it can miss a weak instability to a uniform strain.", "At Γ the optical modes are at 120 (×2), 328 (×2), 331, 346 (×2), 605 and 648 cm⁻¹. The whole spectrum's top is 697 cm⁻¹.", "On the zone's boundary, where a wave doubles the cell, the lowest mode at each point is 20 cm⁻¹ at q = (0, 1/2, 1), 36 cm⁻¹ at q = (0, 0, 3/2) and 53 cm⁻¹ at q = (1/2, 0, 1/2). The softest has 92% of its kinetic energy on Cu, and moves the atoms mostly perpendicular to c. Cu moves furthest. Here q is in the reciprocal axes of the conventional cell.", "Branches, with each element's share of their kinetic energy: 10 from 0 to 500 cm⁻¹ (42% O, 30% Fe, 28% Cu); 2 from 572 to 697 cm⁻¹ (90% O). The gap between them is 72 cm⁻¹ wide, and the frequency of its upper edge is 1.14 times that of its lower edge.", "The mean frequency is 315 cm⁻¹. By element it is 145 for Cu, 236 for Fe and 439 for O. At 298 K the root-mean-square displacement along one axis, averaged over all directions, is 0.143 Å for Cu, 0.082 Å for Fe and 0.086 Å for O.", "The zero-point energy is 58.5 meV per atom, and the vibrational free energy, with it, is 23 meV per atom at 298 K, −75 at 600 K and −263 at 1000 K. At 298 K the entropy is 23.2 and the heat capacity at constant volume 20.0 J/(K·mol of atoms), which is 80% of 3R. These leave out anharmonicity, thermal expansion and any part of the electrons or spins.", "Along (ζ, 0, 0), ζ = 0: 0 (×3), 120 (×2), 328 (×2), 331, 346 (×2), 605, 648; ζ = 3/8*: 60, 82, 114, 172, 236, 314, 334, 379, 406, 496, 606, 617; ζ = 3/4: 71, 86, 132, 158, 226, 267, 334, 366, 382, 465, 583, 662; ζ = 9/8*: 63, 77, 107, 127, 171, 282, 317, 360, 362, 389, 593, 680; ζ = 3/2: 20, 88, 146, 181, 207, 315, 363, 397, 435, 457, 576, 641.", "Along (ζ, ζ, 0), ζ = 0: as above; ζ = 1/6*: 73, 73, 82, 169, 256, 270, 350, 354, 399, 488, 605, 622; ζ = 1/4: 64, 73, 129, 199, 250, 309, 372, 376, 412, 474, 604, 615; ζ = 1/3*: 57, 70, 152, 185, 286, 295, 375, 394, 409, 460, 588, 628; ζ = 1/2: 20, 88, 146, 181, 207, 315, 363, 397, 435, 457, 576, 641.", "Along (0, 0, ζ), ζ = 0: as above; ζ = 3/8*: 11 (×2), 66, 117 (×2), 325, 328 (×2), 346 (×2), 602, 658; ζ = 3/4*: 22 (×2), 108 (×2), 128, 306, 327 (×2), 348 (×2), 601, 677; ζ = 9/8*: 32 (×2), 98 (×2), 185, 275, 327 (×2), 349 (×2), 603, 692; ζ = 3/2: 36 (×2), 94 (×2), 233, 235, 327 (×2), 350 (×2), 605, 697."]}, "run_times": {"this_calculation": ["The learned potential PET-OMat, relaxation, and finite-displacement phonons in a supercell (128 atoms, 24 displacements): 15 s on 4 vCPUs (Intel Xeon).", "phonopy, phonon spectrum and thermal properties from given force constants (4 atoms): 2 s on 4 vCPUs (AMD EPYC).", "phonopy, phonon dispersion from given force constants (4 atoms): 1 s on 4 vCPUs (AMD EPYC).", "Together these used 72 vCPU-seconds."]}}